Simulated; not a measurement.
{"formula": "ZrC", "space_group": "Fm-3m", "property": "the elastic constants, and the bulk, shear and Young's moduli", "method": {"name": "small strains, starting from the crystal as relaxed in revTPSS", "program": "VASP 6.6.1", "run_in": "revTPSS", "as_run": ["VASP strained the relaxed crystal, in revTPSS."], "in_general": "The cell is strained slightly along each independent direction, its atoms are relaxed, and the elastic constants are read from the stresses, in the ground state's own method and magnetic order. The moduli are Hill's means for a dense polycrystal at 0 K. They say how a perfect crystal gives at first, and nothing of when it yields or breaks. Our DFT code, VASP or ABINIT gives the forces and stresses, and our own scripts fit the constants to them. Outside our DFT code they also relax the atoms, and they correct VASP's stress for its cutoff."}, "notes": ["VASP strained the relaxed crystal, in revTPSS."], "structure": {"cell": {"a": 4.697}, "sites": [["Zr", "4a", 0, 0, 0], ["C", "4b", 0.5, 0.5, 0.5]], "relaxed_in": "revTPSS", "starting_structure": "a measured one from the Crystallography Open Database"}, "values": {"bulk_modulus_in_GPa": 229, "shear_modulus_in_GPa": 169, "Young's_modulus_in_GPa": 408}, "notes_on_the_results": {"notes": ["Elastic constants in GPa (atoms relaxed under strains of about 2%): C₁₁ = 492, C₁₂ = 97.4, C₄₄ = 153.", "A polycrystal, by Hill's mean: bulk modulus 229 GPa, shear modulus 169 GPa, Young's modulus 408 GPa, Poisson's ratio 0.20."]}, "run_times": {"this_calculation": ["The learned potential PET-OMat, finite-difference Hessian to precondition DFT's relaxation, 2 runs (2 atoms): 1 s each on 4 vCPUs (AMD EPYC).", "VASP, revTPSS relaxation in a fixed cell for the elastic constants, 2 runs (2 atoms, 25×25×25 k-mesh, 1 step): 2.3 to 2.5 min each on 16 vCPUs (Intel Xeon).", "Together these used 77 vCPU-minutes."]}}